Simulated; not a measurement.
{"formula": "La2NiPt3Sb4", "space_group": "P-4m2", "property": "electric field gradients and quadrupole couplings", "method": {"name": "r²SCAN", "program": "our DFT code", "known_error": "These runs use's own PAW data, which differ from the ground state's."}, "notes": ["The gradients are for atoms at rest. Vzz is the tensor's principal value of largest size. A coupling is the size of eQVzz/h, for the isotope's tabulated quadrupole moment Q (Stone, IAEA, INDC(NDS)-0833, 2021). A site's number counts its element's sites in the structure's order.", "Spin–orbit coupling is left out, which can move the gradients at and beside Pt and Sb. In our tests it moved some heavy elements' by next to nothing, and Bi's in Bi₂Se₃ by over half."], "caution": "Some of these results are doubtful; see the notes after them.", "structure": {"cell": {"a": 4.633, "c": 10.477}, "sites": [["La", "2g", 0, 0.5, 0.235], ["Ni", "1a", 0, 0, 0], ["Pt", "1b", 0.5, 0.5, 0], ["Pt", "2g", 0, 0.5, 0.6279], ["Sb", "1c", 0.5, 0.5, 0.5], ["Sb", "1d", 0, 0, 0.5], ["Sb", "2g", 0, 0.5, 0.8779]], "relaxed_in": "r²SCAN", "starting_structure": "a calculated one from the Alexandria database"}, "values": {"sites": {"La": {"Vzz_1e21_V_per_m2": 2.21, "asymmetry": 0.59, "isotope": "139La", "quadrupole_coupling_size_MHz": 11.0, "highest_NQR_line_MHz": 2.28}, "Ni": {"Vzz_1e21_V_per_m2": -0.69, "asymmetry": 0.0, "isotope": "61Ni", "quadrupole_coupling_size_MHz": 2.71, "highest_NQR_line_MHz": 1.35}, "Pt1": {"Vzz_1e21_V_per_m2": -8.29, "asymmetry": 0.0, "Vzz_axis": "along c"}, "Pt2": {"Vzz_1e21_V_per_m2": -5.49, "asymmetry": 0.19, "Vzz_axis": "along c (towards a neighbouring Sb)"}, "Sb1": {"Vzz_1e21_V_per_m2": -14.1, "asymmetry": 0.0, "isotope": "121Sb", "quadrupole_coupling_size_MHz": 185, "highest_NQR_line_MHz": 55.6}, "Sb2": {"Vzz_1e21_V_per_m2": -14.5, "asymmetry": 0.0, "isotope": "121Sb", "quadrupole_coupling_size_MHz": 190, "highest_NQR_line_MHz": 56.9}, "Sb3": {"Vzz_1e21_V_per_m2": -4.18, "asymmetry": 0.05, "isotope": "121Sb", "quadrupole_coupling_size_MHz": 54.9, "highest_NQR_line_MHz": 16.5}}}, "ground_state": {"method": "r²SCAN", "program": "our DFT code", "energy_above_hull_meV_per_atom": 54, "magnetic_order": "none"}, "notes_on_the_results": {"notes": ["By Löwdin's projections in our DFT code, Pt1's d orbitals hold 9.12 electrons, and dxy + dx²−y² − (dxz + dyz)/2 − dz² is +0.03, with z along the axis of Vzz; Pt2's d orbitals hold 9.08 electrons, and dxy + dx²−y² − (dxz + dyz)/2 − dz² is −0.01, with z along the axis of Vzz. These counts move charge from anions to cations, so they compare only between sites with like neighbours, and to about 0.03 electron. A positive imbalance makes Vzz more positive, but uneven p orbitals, which aren't counted, often outweigh it.", "The gradient at Pt1 and Pt2 is what is left of large parts that cancel.", "The gradient at Ni is less sure than the known error says. In our repeats of gradients over 0.3 × 10²¹ V/m² that passed our other checks, our DFT code's and VASP's sizes differed by over a quarter at 17 of 48 sites of Ni, against 4% of the sites of most other elements.", "At La, Ni, Sb1, Sb2 and Sb3, a coarser mesh of k-points may change the gradient by up to a quarter, or by 0.04 × 10²¹ V/m² where it is small.", "We haven't compared a gradient at Pt1 and Pt2 with measurement, so the known error doesn't cover it."]}, "run_times": {"this_property": ["Our DFT code, r²SCAN single point with electric field gradients (10 atoms, 1,800 k-points): 2.5 min on 4 vCPUs (Intel Xeon).", "Our DFT code, r²SCAN single point with electric field gradients on a coarser k-mesh as a check (10 atoms, 784 k-points): 90 s on 4 vCPUs (Intel Xeon).", "Our DFT code, r²SCAN single point (10 atoms, 384 k-points): 43 s on 4 vCPUs (AMD EPYC).", "Together these used 19 vCPU-minutes."]}}